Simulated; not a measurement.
{"step": "SiCl2* → SiCl* + Cl*", "face": "ScSi(010)", "about": "Part of a network of reactions for the thermal atomic layer deposition of ScSi on itself. The slab was cut from the crystal at rev-vdW-DF2's lattice (a = 3.975, b = 9.870, c = 3.658 Å), and is 7.6 Å thick, with its lowest 50% of atoms held and Sc and Si outermost. In rev-vdW-DF2 it had the lowest surface energy of 26 endings of 9 low-index faces that aren't polar, each in its smallest cell, at chemical potentials midway between those of the film's equilibria with its two neighbouring solids. In rev-vdW-DF2's tests of this slab with Cl, CO and an adatom, a finer k-mesh than the energies' moved an energy of adsorption by up to 0.01 eV (0.6%), a wider cell (where the site was the same) by 0.007 eV (0.3%), and more held layers by 0.02 eV (1.1%), where the percentages are of those energies' mean size. Its low work function can bring the program's warning of density in the vacuum, but 7.5 Å more vacuum moved the energies of HN(CH₃)₂, CH₃ and Br by at most 0.001 eV (0.1% of their binding).", "method": "Plane-wave PAW DFT in our DFT code. rev-vdW-DF2 made the structures and vibrations, from starts that learned potentials proposed, and r²SCAN+rVV10, optB88-vdW and RPBE are single points on those structures. optB88-vdW is close kin to rev-vdW-DF2, so their agreement shows little, and RPBE has no dispersion, so it binds large fragments too weakly. A star marks what is adsorbed. Each fragment is alone in its cell on a clean face, where a film that grows is crowded and rough. Energies are electronic, with no zero-point energy unless they say so. The slab is Sc32Si32, with its lowest 32 atoms held, in a cell of 1.16 nm² by 25 Å, with a dipole correction. Its k-mesh is 2×2 shifted for structures and 3×3 for energies, which are extrapolated from a Gaussian smearing of 0.2 eV. Each energy had a search for lower electronic states. rev-vdW-DF2's also tested for a magnet, and the other methods have spin only where it found one. Wavenumbers are with the slab held still, so by the reduced mass the stretch of a bond to one of its atoms is too low, by up to about half where that atom is much the lighter. Reactants and products are each at their lowest found, and apart, from runs that aren't among those timed here. Free molecules and solids were relaxed in rev-vdW-DF2 too, in cells and meshes of their own, and each method has one cutoff for them and the slab. Atoms count as bonded within 1.22 times the sum of their covalent radii plus 0.1 Å, and hollows of different stacking aren't told apart.", "search": "The learned potential PET-MAD began 36 scans and 80 guesses with the bonds half made, and refined the lowest. A second search began from a low pose of SiCl2* that DFT had relaxed. DFT tried 1 of the lowest paths, and a lower one may exist. Moves between sites and conformers are taken to be faster than the step. One calculator jumped between all these structures, which is the likely cause of any warning on its trajectory's energy.", "known_errors": ["Against 15 barriers of small molecules on Ru, Rh, Ir and NiAl, derived from measurements (three are those of functionals that match molecular beams, one of them RPBE), the mean absolute error was 0.41 eV (46% of the mean size) in rev-vdW-DF2, 0.50 (55%) in r²SCAN+rVV10, 0.35 (39%) in optB88-vdW and 0.16 (18%) in RPBE. On average rev-vdW-DF2 put the 7 from the gas 0.56 eV (77%) too low, the 5 splittings on the surface 0.29 eV (31%) too low and the 3 recombinations 0.28 eV (22%) too high. In rev-vdW-DF2, 29 differences between them of over 0.2 eV (0.87 on average) were 58% off, and 86% had the right sign. So rev-vdW-DF2 missed our pass mark (0.2 eV and 25%, with differences under 50% off and 85% right in sign). RPBE met it. Trends between faces are barely tested. No measured case had a halogen, a precursor or a large ligand, or was on Mo or a silicide.", "A random 162 steps were searched again on PET-MAD alone, about three times as hard and from another seed. In rev-vdW-DF2 its top was over 0.1 eV lower (about 14% of a typical barrier) in 24, and that much higher in 11. Only 10 of the lower ones were converged saddles that lead to the products, and those were at most 0.5 eV lower.", "As a test of the program alone, VASP made r²SCAN+rVV10 single points on the same structures for 1099 steps of smaller fragments without spin. Its barriers differed from our DFT code's by a mean 0.004 eV (0.6% of their mean size), and by at most 0.03."], "outcome": "The top is a saddle that was converged on DFT's forces, with a negative curvature along its mode. DFT relaxations from its two sides gave the structures before and after it. Those could stop at 0.05 eV/Å, so either may be a shelf and no true minimum. The saddle's mode hardly changes the reacting Si–Cl distance, so it's mainly another motion, such as a turn, a slide or an approach to the slab.", "top_above_the_reactants_eV": {"rev-vdW-DF2": 0.02, "r²SCAN+rVV10": 0.01, "optB88-vdW": 0.01, "RPBE": -0.01, "range": "0.03 eV, of values near zero (0.01 eV without RPBE)"}, "top_above_the_free_molecule_eV": {"rev-vdW-DF2": -3.22, "r²SCAN+rVV10": -3.42, "optB88-vdW": -3.28, "RPBE": -2.39, "range": "1.03 eV, 33% of their mean size (0.20 eV without RPBE)", "signs": "agree"}, "reaction_energy_eV": {"rev-vdW-DF2": -1.14, "r²SCAN+rVV10": -1.32, "optB88-vdW": -1.2, "RPBE": -1.27, "range": "0.18 eV, 15% of their mean size (0.18 eV without RPBE)", "signs": "agree"}, "rates": {"about": "By transition-state theory, at kT/h over the highest in free energy of the top and the two sides, with no tunnelling, diffusion or count of equivalent paths. Where two fragments meet, a constant is per site, and is to be multiplied by both coverages. The adsorbate's atoms vibrate harmonically on a rigid slab, with imaginary modes and those under 50 cm⁻¹ raised to that, which understates the entropy of what is loosely bound.", "°C": [200, 300, 400], "forward": {"rev-vdW-DF2_zero_point_change_to_the_top_eV": -0.01, "rev-vdW-DF2_prefactor_over_the_top_at_300_°C_per_s": "2.7e+12", "log10_rate_constant_per_s": {"rev-vdW-DF2": [12.3, 12.3, 12.3], "r²SCAN+rVV10": [12.4, 12.4, 12.4], "optB88-vdW": [12.4, 12.4, 12.4], "RPBE": [12.6, 12.6, 12.6], "range": [0.3, 0.3, 0.3], "range_without_RPBE": [0.1, 0.1, 0.1]}}, "backward": {"rev-vdW-DF2_zero_point_change_to_the_top_eV": -0.01, "rev-vdW-DF2_prefactor_over_the_top_at_300_°C_per_s": "2.3e+12", "log10_rate_constant_per_s": {"rev-vdW-DF2": [0.0, 2.2, 3.7], "r²SCAN+rVV10": [-1.8, 0.7, 2.4], "optB88-vdW": [-0.4, 1.8, 3.4], "RPBE": [-1.0, 1.3, 3.0], "range": [1.8, 1.5, 1.3], "range_without_RPBE": [1.8, 1.5, 1.3]}}, "from_the_gas": {"about": "Of an ideal gas that is trapped at every collision, and then either leaves or takes this step, on 15 sites a nm².", "collisions_per_site_and_s_at_10_Pa": [8100.0, 7400.0, 6800.0], "log10_chance_per_collision": {"rev-vdW-DF2": [0.0, 0.0, 0.0], "r²SCAN+rVV10": [0.0, 0.0, 0.0], "optB88-vdW": [0.0, 0.0, 0.0], "RPBE": [0.0, 0.0, 0.0], "range": [0.0, 0.0, 0.0], "range_without_RPBE": [0.0, 0.0, 0.0]}}}, "in_rev-vdW-DF2": {"apart": {"SiCl2*": "Cl to 2 Sc (×2); Si to 4 Sc and 1 Si", "Cl*": "Cl to 2 Sc", "SiCl*": "Si to 2 Sc and 1 Si; Cl to 2 Sc"}, "along_the_path": {"before": {"eV_against_the_top_on_the_structures_mesh": -0.02, "parting_Si2–Cl3_Å": 2.56, "bonded": "Cl to 2 Sc (×2); Si to 4 Sc and 1 Si"}, "top": {"eV_against_the_top_on_the_structures_mesh": 0.0, "parting_Si2–Cl3_Å": 2.6, "bonded": "Cl to 2 Sc (×2); Si to 4 Sc and 1 Si"}, "after": {"eV_against_the_top_on_the_structures_mesh": -1.07, "parting_Si2–Cl3_Å": 4.16, "bonded": "Cl to 2 Sc (×2); Si to 2 Sc and 1 Si"}}, "at_the_top": {"bonds_to_the_slab_Å": {"Cl1–Sc(s)": [2.57, 2.87], "Si2–Si(s)": [2.4], "Si2–Sc(s)": [3.09, 3.13, 3.16, 3.24], "Cl3–Sc(s)": [2.54, 3.1]}, "own_bonds_Å": {"Cl1–Si2": 2.58, "Si2–Cl3": 2.6}, "bader_charge_e": -1.49, "bader_charges_e": {"Cl1": -0.73, "Si2": -0.03, "Cl3": -0.73}, "work_function_eV": {"clean": 2.93, "with_it": 3.86}, "d_band_centre_of_the_bonded_atoms_when_clean_eV": 1.38, "largest_move_of_a_slab_atom_Å": 0.22, "wavenumbers_cm-1": "39i 52 81 156 162 168 194 211 245", "structure_Å": "Cl1 0.00 0.00 2.17; Si2 1.65 -1.95 1.85; Cl3 3.18 -4.03 2.24; Sc(s) -1.00 -1.82 0.19; Sc(s) 1.34 0.77 0.12; Si(s) 1.63 -1.91 -0.55; Sc(s) 4.26 -1.97 0.18; Sc(s) 1.89 -4.60 0.13"}}, "notes": ["No barrier was sought between the gas and its adsorbed state."], "run_times": ["a search for a fragment's poses with the learned potential PET-MAD (67 atoms): 517 s on 16 vCPUs (AMD EPYC).", "a search for a step's saddles with the learned potential PET-MAD, 2 runs (67 atoms): 525 to 1,742 s each on 16 vCPUs (AMD EPYC, Intel Xeon).", "rev-vdW-DF2 search for a saddle and its ends in our DFT code, with the learned potential PET-MAD choosing the steps, 2 runs (67 atoms): 474 to 4,312 s each on 16 vCPUs (Intel Xeon).", "rev-vdW-DF2 relaxation of a slab in our DFT code (64 atoms): 66 s on 16 vCPUs (Intel Xeon).", "rev-vdW-DF2 single point on a slab in our DFT code, with a search for lower electronic states, 3 runs (64 to 67 atoms): 26 to 619 s each on 16 vCPUs (AMD EPYC, Intel Xeon).", "r²SCAN+rVV10 single point on a slab in our DFT code, with a search for lower electronic states, 2 runs (64 to 67 atoms): 99 to 115 s each on 16 vCPUs (AMD EPYC).", "optB88-vdW single point on a slab in our DFT code, with a search for lower electronic states, 2 runs (64 to 67 atoms): 34 to 82 s each on 16 vCPUs (AMD EPYC, Intel Xeon).", "RPBE single point on a slab in our DFT code, with a search for lower electronic states, 2 runs (64 to 67 atoms): 36 to 48 s each on 16 vCPUs (AMD EPYC, Intel Xeon).", "rev-vdW-DF2 force constants of an adsorbate by finite differences in our DFT code (67 atoms): 248 s on 16 vCPUs (Intel Xeon)."]}